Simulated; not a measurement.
{"formula": "Ra2MgTeO6", "space_group": "Fm-3m", "property": "electric field gradients and quadrupole couplings", "method": {"name": "r²SCAN", "program": "dft", "known_error": "In our tests on 74 crystals, 83 quadrupole couplings of various elements lay typically 10% from the measured ones, and within 25% four times in five, though small ones can be far off."}, "notes": ["The gradients are for atoms at rest. Vzz is the tensor's principal value of largest size. A coupling is the size of eQVzz/h, for the isotope's tabulated quadrupole moment Q (Stone, IAEA, INDC(NDS)-0833, 2021).", "Spin–orbit coupling is left out, which can move the gradients at and beside Te. In our tests it moved some heavy elements' by next to nothing, and Bi's in Bi₂Se₃ by over half.", "The remaining notes are on the crystal's structure and ground state.", "Nearly all the compounds of Ra from which the hull is built are copies of like elements' compounds, so a missing competing phase is likelier than usual.", "The gap in r²SCAN is typically 20 to 30% too narrow, by our tests."], "structure": {"cell": {"a": 8.277}, "sites": [["Ra", "8c", 0.25, 0.25, 0.25], ["Mg", "4a", 0, 0, 0], ["Te", "4b", 0.5, 0.5, 0.5], ["O", "24e", 0.264, 0, 0]], "relaxed_in": "r²SCAN", "starting_structure": "a guess, made by putting other elements into another crystal's structure, with its cell estimated from like compounds, by learned potentials and a fit to DFT's volumes"}, "values": {"sites": {"Ra": {"Vzz_1e21_V_per_m2": 0.0}, "Mg": {"Vzz_1e21_V_per_m2": 0.0}, "Te": {"Vzz_1e21_V_per_m2": 0.0}, "O": {"Vzz_1e21_V_per_m2": 12.5, "asymmetry": 0.0, "Vzz_axis": "along ⟨100⟩ (along its bonds to Mg and Te)", "isotope": "17O", "quadrupole_coupling_size_MHz": 7.71, "highest_NQR_line_MHz": 2.31}}}, "ground_state": {"method": "r²SCAN", "program": "dft", "energy_above_hull_meV_per_atom": 0, "magnetic_order": "none"}, "notes_on_the_results": {"notes": ["Among the atoms of O, Vzz lies along 3 different directions.", "By Löwdin's projections, O's p orbital along the axis of Vzz holds 1.52 electrons, and the two across it 1.79 each on average. These counts move charge from anions to cations, so they compare only between sites with like neighbours, and to about 0.03 electron. In our tests such counts followed large changes of a gradient, but not always those of about 10%."]}, "run_times": {"this_property": ["r²SCAN single point with electric field gradients (10 atoms, 7×7×7 k-mesh): 6 s on 4 vCPUs (AMD EPYC).", "r²SCAN single point (10 atoms, 7×7×7 k-mesh): 6 s on 4 vCPUs (AMD EPYC).", "Together these used 48 vCPU-seconds."]}}